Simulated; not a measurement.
{"material": "TiPt₈ on Ge(001)", "family": "metallic compounds on silicon and germanium", "design": {"semiconductor": "Ge", "face": "(001)", "contact": "TiPt8"}, "name": "TiPt₈ on Ge(001)", "semiconductor": "Ge", "semiconductor_face": "(001)", "contact": "TiPt8", "contact_structure": "relaxed from COD 1522696", "contact_space_group": "I4/mmm", "spin": "none, so any magnetic order is left out", "terminating_element": null, "segregated_element": null, "method": "Periodic cells of alternating semiconductor and contact, each with two interfaces and its own orientation of the contact, which takes the strain. The learned potential PET-MAD chose each cell's endings and arrangement. Our DFT code then relaxed all but the semiconductor's middle in r²SCAN (PAW, 480 eV). A barrier joins r²SCAN's Fermi level to the bulk's HSE06 band edges through the electrostatic potential in that middle, with spin–orbit coupling in the valence edge. It and the interface energy are means of the cell's two interfaces. The interface energy is against the bulk semiconductor and the strained contact, whose strain energy is the learned potential's, at the chemical potentials given, and against the pure element for any added atoms. A relaxation has settled once its forces are under 0.12 eV/Å and the next step promises under 0.03 eV, or once they are under 0.35 eV/Å and two steps have gained under 0.03 eV.", "check_against_measurements": {"summary": "This method failed its comparison with measurements on such contacts. Against published barriers of 12 compound contacts on Si and Ge, half of them sputtered nitrides and most with one reading, it was 0.30 eV off (root mean square). The difference between two contacts was 0.36 eV off, which is worse than the 0.26 eV of predicting none, and had the right sign in only 7 of 18 pairs that differ by 0.2 eV or more. Three of the nitrides, including the worst miss, had an amorphous layer at the interface, which the calculation lacks, but it fails without them too. SiGe and interface energies are unchecked. So these values are this method's, and aren't known to be a real contact's.", "properties": {}}, "known_limit": "In the comparison with measurements, six of the seven contacts on Ge whose electron barriers were calculated under 0.35 eV measure 0.49 to 0.60 eV. So a low calculated electron barrier on Ge, or a high one for holes, is probably not a real contact's.", "notes": ["every interface is clean and at 0 K; the search lets the outer 3 to 4 Å of each crystal mix, which for a reactive metal can take up most or all of the contact, as that may be only 11 Å thick", "the search is short and can miss the lowest arrangement, and the barriers have no image lowering or band bending", "the k-mesh is shifted to leave out the zone's centre, so states at a band's very edge aren't sampled; a negative barrier means that the Fermi level lies in the band, and its size is rough", "VASP supplied the band edges' small steps from the k-mesh to the true extrema, and the spin–orbit shift"], "caution": "Some of these results are doubtful; see the notes after them.", "electron_barrier_eV": 0.55, "hole_barrier_eV": 0.1, "hse06_band_gap_eV": 0.65, "interface_energy_J_per_m2": -0.59, "values_are": "means over the cells", "cells_without_a_result": 0, "barrier_standard_error_eV": 0.21, "barrier_standard_error_is": "from the difference between a cell's two interfaces", "chemical_potentials_against_the_elements_eV": {"Ge": 0.0, "Ti": -2.2, "Pt": -0.28}, "cells": [{"contact_face": "(100)", "contact_strains_percent": [2.6, -3.9], "area_angstrom2": 64.4, "formula": "Ge74Pt62Ti6", "electron_barrier_eV": 0.55, "hole_barrier_eV": 0.1, "interface_energy_J_per_m2": -0.59, "rough_electron_barriers_at_the_semiconductors_upper_and_lower_faces_from_the_field_in_its_middle_eV": [0.34, 0.76], "depth_of_the_deepest_atom_whose_bonding_differs_from_the_bulks_angstrom": 5.6, "k_mesh": [4, 4, 1], "largest_force_eV_per_angstrom": 0.109, "relaxation_settled": true, "thickest_mixed_layer_angstrom": 8.0, "contact_atoms": 68, "contact_atoms_over_3.6_angstrom_from_the_semiconductors": 14, "structure_from_the_learned_potential": {"lattice_angstrom": [[8.027, 0.0, 0.0], [0.0, 8.027, 0.0], [2.059, 1.002, 41.318]], "species": ["Ge", "Ti", "Ti", "Pt", "Pt", "Ge", "Pt", "Pt", "Pt", "Pt", "Ge", "Ge", "Ge", "Pt", "Pt", "Pt", "Pt", "Ge", "Pt", "Pt", "Ge", "Ge", "Pt", "Pt", "Ge", "Pt", "Ge", "Pt", "Pt", "Ge", "Ge", "Ge", "Ge", "Ge", "Ge", "Ge", "Ge", "Ge", "Ge", "Ge", "Ge", "Ge", "Ge", "Ge", "Ge", "Ge", "Ge", "Ge", "Ge", "Ge", "Ge", "Ge", "Ge", "Ge", "Ge", "Ge", "Ge", "Ge", "Ge", "Ge", "Ge", "Ge", "Ge", "Ge", "Ge", "Ge", "Ge", "Ge", "Ge", "Ge", "Ge", "Ge", "Ge", "Ge", "Ge", "Ge", "Ge", "Ge", "Ge", "Ge", "Pt", "Ge", "Ge", "Ge", "Ge", "Pt", "Pt", "Pt", "Pt", "Pt", "Pt", "Pt", "Ge", "Ge", "Ge", "Pt", "Ge", "Ge", "Pt", "Pt", "Pt", "Pt", "Pt", "Ge", "Ge", "Ge", "Pt", "Pt", "Pt", "Ti", "Ti", "Ge", "Pt", "Pt", "Pt", "Pt", "Pt", "Pt", "Pt", "Pt", "Pt", "Pt", "Pt", "Pt", "Ti", "Ti", "Pt", "Pt", "Pt", "Pt", "Pt", "Pt", "Pt", "Pt", "Pt", "Pt", "Pt", "Pt", "Pt", "Pt", "Pt", "Pt"], "cartesian_positions_angstrom": [[7.541, 4.306, -17.624], [7.606, 7.268, -17.468], [3.455, 7.345, -17.291], [3.512, 4.601, -17.168], [7.551, 1.782, -16.962], [4.659, 2.153, -16.65], [2.237, 2.098, -16.334], [5.609, 0.068, -15.794], [1.643, 6.169, -15.732], [6.91, 5.565, -15.63], [0.87, 0.397, -15.172], [4.548, 5.47, -15.092], [1.378, 3.805, -14.728], [7.022, 3.036, -14.502], [4.059, 3.108, -14.326], [3.612, 7.383, -13.874], [7.236, 7.37, -13.61], [5.449, 1.126, -13.47], [1.868, 1.598, -13.284], [1.615, 5.612, -12.992], [7.432, 4.392, -12.495], [3.686, 4.213, -12.118], [5.511, 5.89, -12.031], [7.337, 1.859, -11.947], [0.751, 7.925, -11.828], [3.953, 1.755, -11.384], [3.594, 7.267, -11.306], [1.414, 3.57, -11.171], [1.474, 6.289, -10.17], [5.966, 1.934, -9.96], [6.819, 5.987, -9.916], [2.307, 1.986, -9.611], [1.942, 4.347, -8.641], [6.109, 3.997, -8.591], [6.064, 7.954, -8.545], [1.901, 7.913, -8.426], [4.028, 4.064, -7.239], [0.026, 3.996, -7.104], [4.027, 7.967, -7.132], [7.957, 0.035, -7.007], [4.021, 5.995, -5.683], [4.007, 2.022, -5.753], [-0.009, 6.006, -5.671], [0.008, 2.039, -5.642], [6.02, 2.007, -4.257], [6.02, 6.02, -4.257], [2.007, 2.007, -4.257], [2.007, 6.02, -4.257], [6.02, 4.013, -2.838], [6.02, 8.027, -2.838], [2.007, 4.013, -2.838], [2.007, 8.027, -2.838], [0.0, 0.0, -1.419], [0.0, 4.013, -1.419], [4.013, 0.0, -1.419], [4.013, 4.013, -1.419], [0.0, 2.007, 0.0], [0.0, 6.02, 0.0], [4.013, 2.007, 0.0], [4.013, 6.02, 0.0], [2.007, 6.02, 1.419], [2.007, 2.007, 1.419], [6.02, 6.02, 1.419], [6.02, 2.007, 1.419], [2.007, 8.027, 2.838], [2.007, 4.013, 2.838], [6.02, 8.027, 2.838], [6.02, 4.013, 2.838], [4.013, 4.013, 4.257], [4.013, 0.0, 4.257], [8.027, 4.013, 4.257], [8.027, 0.0, 4.257], [4.014, 6.016, 5.676], [4.019, 2.055, 5.724], [8.038, 6.008, 5.643], [7.982, 1.984, 5.71], [6.051, 6.008, 7.037], [1.988, 5.994, 7.071], [1.791, 1.826, 7.394], [6.272, 1.824, 7.547], [4.017, 2.868, 8.03], [2.066, 4.254, 8.792], [1.973, 7.773, 8.747], [6.052, 4.393, 8.882], [6.011, 7.69, 8.831], [8.018, 2.899, 9.095], [3.925, 6.639, 9.752], [8.04, 0.255, 10.171], [2.322, 1.942, 10.331], [5.413, 2.416, 10.436], [6.33, 6.011, 10.925], [2.355, 4.761, 11.142], [4.009, 0.472, 11.219], [0.672, 6.454, 11.72], [4.778, 4.359, 11.774], [7.567, 3.758, 11.918], [6.829, 1.24, 12.085], [1.745, 2.783, 12.57], [2.101, 0.265, 13.064], [5.246, 7.68, 13.183], [3.537, 4.034, 13.838], [7.772, 6.95, 14.026], [8.042, 1.856, 14.185], [3.939, 1.616, 14.252], [7.398, 4.432, 14.261], [3.35, 6.428, 14.324], [5.557, 5.665, 15.375], [1.43, 5.327, 15.479], [5.711, 2.881, 15.518], [1.475, 8.124, 15.731], [5.766, 8.245, 15.771], [1.58, 2.928, 16.011], [7.625, 1.509, 16.974], [3.549, 1.481, 16.753], [7.578, 6.876, 16.94], [3.564, 6.9, 16.828], [7.54, 4.21, 17.156], [3.619, 4.213, 16.983], [5.556, 8.224, 18.388], [1.59, 8.205, 18.379], [5.537, 2.886, 18.448], [1.596, 2.881, 18.535], [5.536, 5.54, 18.486], [1.595, 5.53, 18.451], [3.586, 4.211, 19.834], [7.559, 4.206, 19.836], [3.582, 6.86, 19.854], [7.568, 6.846, 19.85], [3.57, 1.563, 19.841], [7.58, 1.569, 19.861], [5.586, 5.536, 21.244], [1.548, 5.536, 21.151], [5.575, 2.898, 21.195], [1.542, 2.875, 21.262], [5.587, 8.233, 21.343], [1.562, 8.215, 21.288], [3.561, 4.24, 22.608], [7.574, 4.246, 22.674], [3.559, 6.938, 22.814], [7.603, 6.933, 22.874], [3.645, 1.575, 22.778], [7.533, 1.53, 22.788]]}, "structure_relaxed_in_r2scan": {"lattice_angstrom": [[8.027, 0.0, 0.0], [0.0, 8.027, 0.0], [2.1, 1.008, 41.297]], "species": ["Ge", "Ti", "Ti", "Pt", "Pt", "Ge", "Pt", "Pt", "Pt", "Pt", "Ge", "Ge", "Ge", "Pt", "Pt", "Pt", "Pt", "Ge", "Pt", "Pt", "Ge", "Ge", "Pt", "Pt", "Ge", "Pt", "Ge", "Pt", "Pt", "Ge", "Ge", "Ge", "Ge", "Ge", "Ge", "Ge", "Ge", "Ge", "Ge", "Ge", "Ge", "Ge", "Ge", "Ge", "Ge", "Ge", "Ge", "Ge", "Ge", "Ge", "Ge", "Ge", "Ge", "Ge", "Ge", "Ge", "Ge", "Ge", "Ge", "Ge", "Ge", "Ge", "Ge", "Ge", "Ge", "Ge", "Ge", "Ge", "Ge", "Ge", "Ge", "Ge", "Ge", "Ge", "Ge", "Ge", "Ge", "Ge", "Ge", "Ge", "Pt", "Ge", "Ge", "Ge", "Ge", "Pt", "Pt", "Pt", "Pt", "Pt", "Pt", "Pt", "Ge", "Ge", "Ge", "Pt", "Ge", "Ge", "Pt", "Pt", "Pt", "Pt", "Pt", "Ge", "Ge", "Ge", "Pt", "Pt", "Pt", "Ti", "Ti", "Ge", "Pt", "Pt", "Pt", "Pt", "Pt", "Pt", "Pt", "Pt", "Pt", "Pt", "Pt", "Pt", "Ti", "Ti", "Pt", "Pt", "Pt", "Pt", "Pt", "Pt", "Pt", "Pt", "Pt", "Pt", "Pt", "Pt", "Pt", "Pt", "Pt", "Pt"], "cartesian_positions_angstrom": [[7.518, 4.331, -17.64], [7.569, 7.373, -17.477], [3.386, 7.32, -17.303], [3.456, 4.604, -17.161], [7.516, 1.83, -16.863], [4.607, 2.21, -16.676], [2.177, 2.136, -16.372], [5.546, 0.118, -15.844], [1.586, 6.128, -15.693], [6.847, 5.645, -15.694], [1.078, 0.407, -15.021], [4.484, 5.468, -15.095], [1.328, 3.711, -14.604], [6.877, 3.195, -14.498], [3.928, 3.115, -14.334], [3.584, 7.408, -13.895], [7.273, 7.354, -13.672], [5.505, 1.152, -13.607], [1.851, 1.633, -13.01], [1.614, 5.635, -12.96], [7.426, 4.503, -12.493], [3.676, 4.206, -12.081], [5.491, 5.968, -12.035], [7.247, 1.951, -12.015], [0.544, 7.961, -11.708], [4.233, 1.661, -11.462], [3.474, 7.204, -11.359], [1.373, 3.673, -11.034], [1.41, 6.327, -10.152], [6.063, 1.936, -9.889], [6.778, 5.992, -9.911], [2.368, 1.817, -9.931], [1.913, 4.402, -8.663], [6.1, 4.022, -8.56], [6.076, 7.942, -8.514], [1.929, 7.941, -8.419], [3.99, 4.038, -7.26], [0.028, 3.993, -7.099], [4.032, 7.978, -7.126], [7.984, 0.037, -6.996], [4.012, 5.982, -5.7], [4.004, 2.024, -5.75], [0.005, 6.004, -5.667], [0.008, 2.039, -5.634], [6.02, 2.007, -4.257], [6.02, 6.02, -4.257], [2.007, 2.007, -4.257], [2.007, 6.02, -4.257], [6.02, 4.013, -2.838], [6.02, 8.027, -2.838], [2.007, 4.013, -2.838], [2.007, 8.027, -2.838], [0.0, 0.0, -1.419], [0.0, 4.013, -1.419], [4.013, 0.0, -1.419], [4.013, 4.013, -1.419], [0.0, 2.007, 0.0], [0.0, 6.02, 0.0], [4.013, 2.007, 0.0], [4.013, 6.02, 0.0], [2.007, 6.02, 1.419], [2.007, 2.007, 1.419], [6.02, 6.02, 1.419], [6.02, 2.007, 1.419], [2.007, 8.027, 2.838], [2.007, 4.013, 2.838], [6.02, 8.027, 2.838], [6.02, 4.013, 2.838], [4.013, 4.013, 4.257], [4.013, 0.0, 4.257], [8.027, 4.013, 4.257], [8.027, 0.0, 4.257], [3.987, 6.016, 5.669], [4.074, 2.055, 5.757], [8.027, 6.017, 5.62], [7.997, 1.986, 5.73], [6.036, 6.042, 6.997], [1.959, 5.992, 7.06], [1.845, 1.776, 7.369], [6.184, 1.807, 7.475], [3.985, 2.9, 8.089], [1.983, 4.232, 8.797], [1.974, 7.758, 8.764], [6.052, 4.395, 8.798], [5.948, 7.668, 8.833], [7.95, 2.85, 9.015], [3.908, 6.746, 9.882], [8.002, 0.25, 10.107], [2.151, 1.965, 10.367], [5.43, 2.54, 10.462], [6.372, 6.052, 10.882], [2.306, 4.765, 11.138], [3.982, 0.663, 11.226], [0.693, 6.517, 11.731], [4.72, 4.516, 11.691], [7.652, 3.823, 11.862], [6.849, 1.286, 12.05], [1.779, 2.77, 12.63], [2.123, 0.227, 13.1], [5.271, 7.744, 13.147], [3.554, 4.074, 13.777], [7.78, 6.99, 14.064], [8.063, 1.875, 14.176], [3.993, 1.66, 14.219], [7.363, 4.437, 14.206], [3.342, 6.45, 14.316], [5.535, 5.691, 15.323], [1.427, 5.29, 15.441], [5.731, 2.917, 15.529], [1.472, 8.122, 15.732], [5.736, 8.267, 15.758], [1.541, 2.918, 16.049], [7.613, 1.508, 16.977], [3.558, 1.524, 16.706], [7.555, 6.875, 16.904], [3.554, 6.92, 16.816], [7.528, 4.219, 17.157], [3.6, 4.241, 16.995], [5.524, 8.228, 18.367], [1.588, 8.236, 18.364], [5.498, 2.89, 18.42], [1.595, 2.916, 18.552], [5.522, 5.535, 18.493], [1.574, 5.562, 18.423], [3.579, 4.233, 19.82], [7.546, 4.218, 19.82], [3.56, 6.871, 19.847], [7.551, 6.859, 19.816], [3.552, 1.566, 19.846], [7.552, 1.574, 19.838], [5.581, 5.556, 21.229], [1.519, 5.553, 21.114], [5.566, 2.921, 21.141], [1.52, 2.889, 21.251], [5.562, 8.235, 21.324], [1.522, 8.234, 21.288], [3.544, 4.254, 22.544], [7.592, 4.282, 22.629], [3.522, 6.951, 22.823], [7.578, 6.976, 22.909], [3.66, 1.603, 22.77], [7.49, 1.587, 22.75]]}}], "notes_on_the_results": {"notes": ["the chemical potentials given are in the middle of the range that the two crystals allow; the search could add or remove atoms at those, as if from a reservoir, and the interface energy includes what that gained; had the two crystals been their only source, with pure elements left over, the same cells would give about −0.1 J/m², or less if those elements reacted in turn", "at hole barriers under 0.02 eV the Fermi level is inside r²SCAN's own valence band, whose holes may hold the barrier up", "in its cell the two crystals have mixed, so the interface isn't abrupt: the barrier there is that of the mixed layer found, and not of the contact's own crystal and face, and the interface energy includes the heat of that reaction, as far as this thin cell and short search let it go"]}, "run_times": ["structure search with the learned potential PET-MAD, 3 runs (142 to 204 atoms): 910 to 1,086 s each on 16 vCPUs (AMD EPYC).", "r²SCAN relaxation in our DFT code (142 atoms): 381 s on 16 vCPUs (AMD EPYC).", "r²SCAN single point in our DFT code (142 atoms): 423 s on 60 vCPUs (AMD EPYC)."]}